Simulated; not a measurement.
{"reaction": "B(SH)3 → B(SH)2 + SH", "what": "Loss of SH from tris(sulfanyl)borane as a radical, in the gas", "ligands": {"SH": "sulfanyl"}, "about": "Each species is calculated as one uncharged molecule in vacuum, in its lowest form found, whatever its form in a real solid, liquid or vapour. Molecules are chosen to fill series, and some have never been made.", "series": ["Loss of SH from M(SH)3 as a radical, in the gas", "Loss of X from BX3 as a radical, in the gas", "Loss of SH from B(SH)Z2 as a radical, in the gas"], "method": {"program": "The DFT code, in Gaussian basis sets, with all electrons and scalar relativity (X2C).", "structures": "Shapes, conformers and spins were searched with the learned potential OrbMol-v2. The lowest few of each spin were then relaxed in PBE0-D3(BJ), which also gave the harmonic vibrations. That used x2c-TZVPPall on C and H, and the energies' basis on other atoms.", "energies": "Single points on those structures, each with a search for lower electronic states, in x2c-TZVPPall (quadruple zeta from K on) with added diffuse functions, and with no counterpoise correction. Open shells are unrestricted, and so is a singlet where that lowers it. Each species has the spin that is lowest in ωB97M-V, which is the main method. ωB97M(2) is a double hybrid.", "CCSD(T)": "On restricted Hartree–Fock orbitals, in x2c-TZVPPall, plus MP2's change on going to x2c-QZVPPall with added diffuse functions. Hf to Hg instead have cc-pwCVTZ-PP and cc-pwCVQZ-PP, with core potentials. The valence is correlated, with any shells just under it, and the rest is frozen. It isn't extrapolated to a complete basis.", "thermal_terms": "An ideal gas at 1 bar, of rigid rotors with PBE0-D3(BJ)'s unscaled harmonic vibrations. The entropy of modes under about 100 cm⁻¹ is damped by Grimme's formula. Only one conformer counts, so entropies and free energies of floppy molecules are rough. All the methods share these terms, and the spin–orbit shift.", "charges_and_bond_orders": "Intrinsic charges and spin populations come from the DFT code's own form of intrinsic atomic orbitals, and bond orders are Wiberg–Mayer indices in similar orbitals.", "spin_orbit_coupling": "Only degenerate radicals' first-order lowering is counted, from their PBE0 orbitals, or for a free atom from the DFT code's built-in PBE atom."}, "check_against_measurements": "This reaction counts as unchecked, as the check had too few cases like it. On 36 measured main-group bond enthalpies (nearly all to H, halogens or alkyls, and none of them to Ga or In), ωB97M-V is off by a mean of 10 kJ/mol (3.1%), and passes the marks that were set beforehand.", "check_of_the_search": "Of 139 random reactions that were searched again, with 2.5 times the effort and other random starts, 0 of 263 species and 2 of 32 saddles came out over 4 kJ/mol lower. The largest fall in a barrier was 41 kJ/mol (13%). The reaction enthalpies moved by a mean of 0.1 kJ/mol (0.04%). That leaves out 1 whose repeat hadn't ended.", "products_less_reactants": {"enthalpy_at_298_K_kJ_per_mol": {"ωB97M-V": 426.4, "PBE0-D3(BJ)": 414.5, "r²SCAN-D4": 401.2, "ωB97M(2)": 425.8, "CCSD(T)": 416.6}, "agreement": "The 5 values agree on its sign. They span 25 kJ/mol, or 6% of ωB97M-V's.", "its_parts_kJ_per_mol": {"ωB97M-V electronic energy": 438.3, "spin–orbit shift": -2.3, "PBE0-D3(BJ) zero-point energy": -14.8, "heating to 298 K": 5.1}, "PBE0-D3(BJ)_entropy_at_298_K_J_per_mol_K": 162, "ωB97M-V_Gibbs_energy_at_1_bar_kJ_per_mol": {"298 K": 378, "500 K": 345, "700 K": 313}, "D3(BJ)_dispersion's_part_of_PBE0's_value_kJ_per_mol": 8.4}, "the_broken_bond_in_PBE0-D3(BJ)": {"ligand": "SH", "distances_Å": {"B–S": 1.801}, "bond_order": 1.26, "relaxed_force_constant_N_per_m": 320, "ligand's_intrinsic_charge_e": 0.05, "ligand's_Bader_charge_e": -0.58, "electronic_energy_to_part_the_unrelaxed_fragments_kJ_per_mol": 436, "their_relaxation_afterwards_kJ_per_mol": {"the rest": -10, "the ligand": 0}}, "ceilings_on_the_rate": {"method": "A rough ceiling, as no path was searched: the equilibrium constant, times the rate at which the two products would rejoin if every collision of hard spheres 5 Å across did so, and at most kT/h. A barrier to rejoining, a change of spin or the need to line up makes the real rate lower, perhaps by powers of ten. It's the forward rate alone, in the high-pressure limit, so a small molecule at a reactor's pressure can be far slower, and a surface far faster. The rates aren't checked against measurements, and an error of 10 kJ/mol changes one 8-fold at 300 °C. The methods share their entropies, whose error can be tenfold too, and isn't in the spread.", "200 °C": {"log10_of_the_rate_per_s": {"ωB97M-V": -28.7, "PBE0-D3(BJ)": -27.4, "r²SCAN-D4": -25.9, "ωB97M(2)": -28.7, "CCSD(T)": -27.6}, "spread_across_methods_in_powers_of_ten": 2.8, "in_ωB97M-V": {"set_by": "the products' parting", "ΔH_kJ_per_mol": 426, "log10_of_the_prefactor_of_exp(−ΔH/RT)_per_s": 18.4}}, "300 °C": {"log10_of_the_rate_per_s": {"ωB97M-V": -20.5, "PBE0-D3(BJ)": -19.5, "r²SCAN-D4": -18.2, "ωB97M(2)": -20.5, "CCSD(T)": -19.7}, "spread_across_methods_in_powers_of_ten": 2.3, "in_ωB97M-V": {"set_by": "the products' parting", "ΔH_kJ_per_mol": 426, "log10_of_the_prefactor_of_exp(−ΔH/RT)_per_s": 18.3}}, "400 °C": {"log10_of_the_rate_per_s": {"ωB97M-V": -14.8, "PBE0-D3(BJ)": -13.9, "r²SCAN-D4": -12.9, "ωB97M(2)": -14.8, "CCSD(T)": -14.0}, "spread_across_methods_in_powers_of_ten": 1.9, "in_ωB97M-V": {"set_by": "the products' parting", "ΔH_kJ_per_mol": 426, "log10_of_the_prefactor_of_exp(−ΔH/RT)_per_s": 18.2}}}, "species": [{"species": "B(SH)3", "name": "tris(sulfanyl)borane", "formula": "H3BS3", "spin": "singlet", "starts_relaxed": {"by the learned potential": 32, "by DFT, until clearly higher": 4}, "in_PBE0-D3(BJ)": {"bonds_to_the_centre": [{"ligand": "SH", "count": 3, "distances_Å": {"B–S": 1.801}, "bond_order": 1.26, "relaxed_force_constant_N_per_m": 320, "ligand's_intrinsic_charge_e": 0.05}], "angles_degrees": {"S–B–S": [120]}, "centre's_charge_e": {"intrinsic": -0.16, "Bader": 1.74}, "dipole_moment_D": 0.0, "highest_filled_level_eV": -7.63, "orbital_gap_eV": 6.76, "zero_point_energy_kJ_per_mol": 88.4, "entropy_at_298_K_J_per_mol_K": 319, "strongest_harmonic_infrared_bands_[cm⁻¹,km/mol]": [[213, 46], [414, 2], [776, 122], [1037, 206]], "atoms_Å": "B 0.000 0.000 0.000; S 0.907 1.461 0.535; H 2.059 0.850 0.858; S 0.788 -1.619 0.052; H -0.244 -2.336 -0.422; S -1.696 0.158 -0.587; H -1.813 1.488 -0.440"}}, {"species": "B(SH)2", "name": "bis(sulfanyl)boron", "formula": "H2BS2", "spin": "doublet", "⟨S²⟩_in_ωB97M-V": 0.754, "starts_relaxed": {"by the learned potential": 32, "by DFT, until clearly higher": 5}, "in_PBE0-D3(BJ)": {"bonds_to_the_centre": [{"ligand": "SH", "count": 2, "distances_Å": {"B–S": 1.766}, "bond_order": 1.42, "relaxed_force_constant_N_per_m": 341, "ligand's_intrinsic_charge_e": 0.11}], "angles_degrees": {"S–B–S": [127]}, "centre's_charge_e": {"intrinsic": -0.23, "Bader": 1.24}, "centre's_intrinsic_spin_population": 0.94, "dipole_moment_D": 0.94, "highest_filled_level_eV": -5.99, "orbital_gap_eV": 4.06, "zero_point_energy_kJ_per_mol": 57.4, "entropy_at_298_K_J_per_mol_K": 285, "strongest_harmonic_infrared_bands_[cm⁻¹,km/mol]": [[403, 20], [791, 28], [872, 2], [1054, 180], [2678, 5]], "atoms_Å": "B 0.000 0.000 0.000; S 1.673 -0.446 0.346; H 1.745 -1.490 -0.497; S -0.913 1.329 0.719; H -2.062 1.121 0.053"}}, {"species": "SH", "name": "sulfanyl radical", "formula": "HS", "smiles": "[SH]", "spin": "doublet", "⟨S²⟩_in_ωB97M-V": 0.753}], "run_times": ["search over shapes, conformers and spins, with the learned potential OrbMol-v2, 3 runs (2 to 7 atoms): 11 to 21 s each on 4 vCPUs (AMD EPYC).", "PBE0-D3(BJ) relaxations and vibrations, in the DFT code, 3 runs (2 to 7 atoms): 5 to 67 s each on 4 vCPUs (AMD EPYC).", "single points in four functionals, with PBE0's charges and bond orders, in the DFT code, 3 runs (2 to 7 atoms): 8 to 26 s each on 4 vCPUs (AMD EPYC).", "CCSD(T) in a triple-zeta basis, and MP2 in a quadruple-zeta one, in the DFT code (7 atoms): 10 s on 8 vCPUs (AMD EPYC).", "CCSD(T) in a triple-zeta basis, and MP2 in a quadruple-zeta one, in the DFT code, 2 runs (2 to 5 atoms): 4 to 20 s each on 4 vCPUs (AMD EPYC).", "PBE0-D3(BJ) single points of the two unrelaxed fragments, in the DFT code (5 atoms): 6 s on 4 vCPUs (AMD EPYC)."]}